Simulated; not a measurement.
{"title": "HF turning OH into H₂O, with NH₃ as the proton's relay, on hydroxylated bixbyite In₂O₃(111), with 3.4 bridging OH per nm²", "sort": "an anion's removal by an acid", "process": "chemical etching, by neutral molecules or atoms in a vacuum, with no ions, light or solvent", "equation": "*In + *OH + HF(g) + NH₃(g) → *In–F + H₂O(g) + NH₃(g)", "notation": "A star marks an atom that is bound to the rest of the solid, a dot a dangling bond, and (g) one molecule or atom in the gas.", "surface": "hydroxylated bixbyite In₂O₃(111), with 3.4 bridging OH per nm².", "molecules": ["HF, hydrogen fluoride", "NH₃, ammonia"], "series": [{"series": "A molecule parts over two of the surface's atoms (the etchant: HF; the surface: hydroxylated bixbyite In₂O₃(111), with 3.4 bridging OH per nm²; the atoms to which its halves are drawn: In and OH)", "what_changes": "the proton's relay", "here": "NH₃"}, {"series": "A molecule parts over two of the surface's atoms (the etchant: HF; the proton's relay: NH₃; the atoms to which its halves are drawn: a cation and OH)", "what_changes": "the surface and its site", "here": "hydroxylated bixbyite In₂O₃(111), with 3.4 bridging OH per nm²; In and OH"}], "method": {"slab": "The slab was cut from the bulk crystal, with 3 trilayers, of which the lowest is held. Water was split on it, at places that were sought with the learned potential PET-MAD and ranked in r²SCAN+rVV10. Its back has the same ending, which is held too. For this record DFT relaxed all but the 49 held atoms of the slab's 138 (In₄₈H₁₂O₇₈), in a periodic cell of 14.32 by 14.32 Å at 120° (1.78 nm²) that is 25 Å high. The cell's sides and the held atoms' places were set beforehand, with our DFT code, another plane-wave PAW code.", "dft": "Plane-wave PAW DFT in VASP 6.6.1, with a cutoff of 500 eV, the Γ point alone, Gaussian smearing of 0.01 eV and a dipole correction. Each gas is one molecule in a box, at the same cutoff. The PAW datasets are VASP's F_GW_new, H_GW, In_d, N_GW_new and O_GW_new, whose projectors are applied in real space on slabs. Structures were converged on r²SCAN+rVV10's own forces, to 0.03 eV/Å unless a doubt says otherwise, by our optimiser, in which a learned potential only chooses the next point. Each energy is then a single point from a fresh start, with its total moment held at a whole number. Where a closed shell on a slab had orbitals that polarise easily, or a narrow gap, a start with opposed moments was tried too, and a triplet if that won, if the gap was narrow or, in r²SCAN+rVV10, if one atom had filled and empty levels close together. A molecule with a small gap was tried at other total moments. Other methods began from r²SCAN+rVV10's moments, and on a slab kept an open shell's total. The lowest state is given, and that search can miss a lower one. The values in HSE06-D3(BJ), rev-vdW-DF2 and RPBE are such single points on r²SCAN+rVV10's structures, and not those methods' own minima or saddles. RPBE has no dispersion term, so can put a state that dispersion binds, as it does a large adsorbed molecule, far too high. Short launches in RPBE start each run, seed its spins, and print the charges of r²SCAN+rVV10's orbitals, which they then hold still. Their energies and forces, of which VASP can warn, aren't used. HSE06's exact exchange is on VASP's coarser grid (PRECFOCK = Fast), which by an estimate puts about 1% of such cases off by 0.02 to 0.05 eV, or over 10% of a small value.", "search": "Paths were searched with the potential PET-MAD (PET-MAD-S 1.6, learned from r²SCAN without spin), with D3(BJ) added. From 10 choices of reacting atoms it relaxed 169 poses with the bonds half made, tried to climb from 26 of them to saddles, and drove the bonds from 16 other starts, and found 12 paths, repeats included. The choices were of these sorts: over two bonded atoms; over two atoms that aren't bonded. 3 of the lowest paths were then tried in DFT. The record gives one that runs downhill from the gas if there is one, and otherwise the lowest, preferring those without side reactions. Each saddle has a negative curvature in DFT, and was followed down on both sides. A lower path, or another reaction altogether, may exist. Any barrier between the gas and the path's start wasn't searched for in DFT. Beside those counts, a second search from 40 new starts, with another learned potential, offered DFT two further paths. The lowest product was also sought by a second search, from new starts.", "zero_point_terms": "They are harmonic, from the vibrations of 11 atoms at and around the reacting bonds, with all the others held. DFT's are from central differences of 0.03 Å, which soften the turning of an X–H, so that a free H₂'s or HF's reads up to about 200i cm⁻¹. "}, "known_errors": ["This sort of step hasn't been checked against measurements. Where 17 saddles from the same search were set against experiments, mostly for small molecules on silicon and metals, r²SCAN+rVV10's energy from the gas was off by 0.38 eV on average (70% of their mean size), and too low in 16. These checks, and any counts of repeated searches, are from calculations in our DFT code, another code. The quickest 26 of 28 steps that were searched afresh in both codes had the same sort of outcome, though in one a search found only a part of the path. Their r²SCAN+rVV10 barriers and other energies differed by a mean 0.018 eV (under 2%), and by at most 0.05 eV but for two reaction energies (0.13 and 0.28 eV), whose searches probably found different products. The other 2 weren't compared.", "In a random 44 steps with a whole barrier, a harder search from another seed moved that by a mean 0.04 eV (3%), and lowered no highest saddle by over 0.05 eV, but in two it found only a barrier 0.3 or 0.5 eV (5 or 48%) higher. Of eight with a partial or stray path, it lowered one by 1.05 eV (75% of those barriers' mean). Of 11 with no barrier, it gave a saddle in one. ", "Energies are electronic ones, extrapolated to no smearing, with no zero-point, thermal or entropy terms and no spin–orbit coupling. They hold for this slab and coverage, and the slab's size wasn't varied for this case."], "doubts": ["Some of these results are doubtful; see the notes after them."], "reacting_bonds": {"mechanism_searched": "The molecule's F goes to In. Its H goes to OH, which leaves as H₂O. The proton goes by way of NH₃, which takes it and gives up one of its own.", "site_and_mechanism": "over two atoms that aren't bonded", "bonds_to_form": ["In102–F139", "N141–H140", "O131–H142"], "bonds_to_break": ["F139–H140", "N141–H142"], "bonds_free_to_break_or_stay": ["O131–In111", "O131–In116"]}, "outcome": "One saddle was found on the path. The step's largest rise is from the adsorbed complex to the products apart. Once what leaves is taken away, F139 moves by 1.2 Å and bonds to In103 and In104. No path with both motions was calculated, and one may rise higher.", "values": [{"quantity": "barrier, for a later part of the step", "definition": "The energy of the saddle less that of the adsorbed complex. The path itself starts 0.09 eV above the latter, and no barrier between those two was calculated.", "eV": {"r²SCAN+rVV10": 0.19, "HSE06-D3(BJ)": 0.31, "rev-vdW-DF2": 0.22, "RPBE": 0.21}, "agreement": "The slab's 3 methods with dispersion span 0.12 eV, or 63% of r²SCAN+rVV10's value.", "zero_point_term_to_add_eV": {"r²SCAN+rVV10": -0.04}}, {"quantity": "saddle's energy from the gas, for a later part of the step", "definition": "The energy of the saddle less that of the reactants apart. It's negative where the saddle lies below the gas's level.", "eV": {"r²SCAN+rVV10": -1.82, "HSE06-D3(BJ)": -1.7, "rev-vdW-DF2": -1.61, "RPBE": -0.87}, "agreement": "The slab's 3 methods with dispersion agree on the sign, and span 0.21 eV, or 12% of r²SCAN+rVV10's value. RPBE, without dispersion, has the same sign as r²SCAN+rVV10.", "zero_point_term_to_add_eV": {"r²SCAN+rVV10": 0.14}}, {"quantity": "largest rise", "definition": "Each method's own largest rise from one state to a later one, between the reactants and the products, among the states that it calculated. In r²SCAN+rVV10 it's from the adsorbed complex to the products apart. In r²SCAN+rVV10 its surface after the step lies 0.45 eV above the lowest product found, so a better way to the gas may need up to that much less.", "eV": {"r²SCAN+rVV10": 2.04, "HSE06-D3(BJ)": 2.11, "rev-vdW-DF2": 1.91, "RPBE": 1.2}, "agreement": "The slab's 3 methods with dispersion span 0.20 eV, or 10% of r²SCAN+rVV10's value.", "zero_point_term_to_add_eV": {"r²SCAN+rVV10": -0.16}}, {"quantity": "adsorption energy", "definition": "The energy of the adsorbed complex less that of the reactants apart. It's negative where the gas binds, before it reacts. Only places near the reacting sites were searched.", "eV": {"r²SCAN+rVV10": -2.01, "HSE06-D3(BJ)": -2.01, "rev-vdW-DF2": -1.82, "RPBE": -1.09}, "agreement": "The slab's 3 methods with dispersion agree on the sign, and span 0.19 eV, or 9% of r²SCAN+rVV10's value. RPBE, without dispersion, has the same sign as r²SCAN+rVV10.", "zero_point_term_to_add_eV": {"r²SCAN+rVV10": 0.18}}, {"quantity": "reaction energy", "definition": "The energy of the products apart less that of the reactants apart. It's negative where the step releases energy. The surface after was relaxed from this path's end, and may not be in its lowest form.", "eV": {"r²SCAN+rVV10": 0.04, "HSE06-D3(BJ)": 0.1, "rev-vdW-DF2": 0.08, "RPBE": 0.11}, "agreement": "The slab's 3 methods with dispersion agree on the sign, and span 0.06 eV. RPBE, without dispersion, has the same sign as r²SCAN+rVV10.", "zero_point_term_to_add_eV": {"r²SCAN+rVV10": 0.02}}, {"quantity": "reaction energy to the lowest product found", "definition": "The same equation's energy, to the lowest product of a separate search over sites and conformers, which a learned potential proposed and DFT relaxed. No path to that product was calculated. This case's series take this value. Its route or site: over two bonded atoms. In it In109 is bonded to O118, O95, O122, O84, O99 and F139; In115 is bonded to O95, O96, O124, F139, O92 and O128; F139 is bonded to In115 and In109.", "eV": {"r²SCAN+rVV10": -0.41, "HSE06-D3(BJ)": -0.38, "rev-vdW-DF2": -0.37, "RPBE": -0.48}, "agreement": "The slab's 3 methods with dispersion agree on the sign, and span 0.04 eV, or 10% of r²SCAN+rVV10's value. RPBE, without dispersion, has the same sign as r²SCAN+rVV10."}, {"quantity": "reaction energy before anything leaves", "definition": "The energy of the path's end less that of the reactants apart.", "eV": {"r²SCAN+rVV10": -1.82, "HSE06-D3(BJ)": -1.7, "rev-vdW-DF2": -1.6, "RPBE": -0.86}, "agreement": "The slab's 3 methods with dispersion agree on the sign, and span 0.22 eV, or 12% of r²SCAN+rVV10's value. RPBE, without dispersion, has the same sign as r²SCAN+rVV10.", "zero_point_term_to_add_eV": {"r²SCAN+rVV10": 0.15}}, {"quantity": "desorption energy of what leaves", "definition": "The energy of the products apart less that of the path's end. It includes the surface's relaxation afterwards, and no barrier to it was searched for. In r²SCAN+rVV10 its surface after the step lies 0.45 eV above the lowest product found, so a better way to the gas may need up to that much less.", "eV": {"r²SCAN+rVV10": 1.86, "HSE06-D3(BJ)": 1.8, "rev-vdW-DF2": 1.68, "RPBE": 0.97}, "agreement": "The slab's 3 methods with dispersion agree on the sign, and span 0.18 eV, or 10% of r²SCAN+rVV10's value. RPBE, without dispersion, has the same sign as r²SCAN+rVV10.", "zero_point_term_to_add_eV": {"r²SCAN+rVV10": -0.13}}], "notes": ["No rate is given, since the barrier or the vibrations that were calculated don't support one."], "states": {"about": "All of these are r²SCAN+rVV10's, unless a key names another method. An atom's number is its place in the cell, and a bonded neighbour is any atom within about 1.3 times the sum of the covalent radii, which at a saddle can be a mere contact. Energies count from the surface before the step, with any arriving gas far away. An imaginary wavenumber is from DFT's curvature along a direction that the optimiser's model gave, so its size is roughly a lower limit. Stiff vibrations are the harmonic ones above 1300 cm⁻¹, of the atoms around the reacting bonds alone. A slab's gap and edges are those of the whole thin slab at its k-points, surface states and underside included, so they aren't the material's own. Where a molecule has no bound empty level, its LUMO is a state of its box. The dipole is the whole cell's, and is positive where its positive end is on top. Bader's charges are from VASP's smooth valence density, in basins that critic2 found, and in tests lay up to 0.23 e from those of our DFT code (about 6% of Si's, and 10% of H's). ", "in_order": [{"state": "the surface before the step", "is": "a minimum", "lengths_Å": {"O131–In111": 2.3, "O131–In116": 2.25}, "stiff_vibrations_per_cm": [3809], "bonded_neighbours_Å": {"In102": "O100 2.07, O118 2.10, O78 2.20, O99 2.21, O98 2.23", "In111": "O120 2.16, O93 2.17, O123 2.21, O86 2.25, O100 2.27, O131 2.30", "In116": "O93 2.09, O98 2.15, O125 2.17, O131 2.25, O90 2.28, O129 2.31", "O131": "H136 0.96, In116 2.25, In111 2.30"}, "bader_charges_e": {"In102": 1.87, "In111": 1.94, "In116": 1.95, "O131": -1.32}, "gap_eV": {"r²SCAN+rVV10": 1.73, "HSE06-D3(BJ)": 2.7}, "band_edges_from_the_vacuum_eV": {"r²SCAN+rVV10": {"highest_filled": -5.78, "lowest_empty": -4.04}, "HSE06-D3(BJ)": {"highest_filled": -6.47, "lowest_empty": -3.77}}, "dipole_e_Å": -0.02}, {"state": "the first arriving gas", "is": "a molecule of HF", "lengths_Å": {"F139–H140": 0.92}, "stiff_vibrations_per_cm": [4055], "bonded_neighbours_Å": {"F139": "H140 0.92", "H140": "F139 0.92"}, "bader_charges_e": {"F139": -0.77, "H140": 0.77}, "homo_lumo_gap_eV": {"r²SCAN+rVV10": 9.72, "HSE06-D3(BJ)": 10.73}}, {"state": "the second arriving gas", "is": "a molecule of NH₃", "lengths_Å": {"N141–H142": 1.01}, "stiff_vibrations_per_cm": [1663, 1665, 3449, 3570, 3574], "bonded_neighbours_Å": {"N141": "H143 1.01, H142 1.01, H144 1.01", "H142": "N141 1.01"}, "bader_charges_e": {"N141": -1.23, "H142": 0.41}, "homo_lumo_gap_eV": {"r²SCAN+rVV10": 6.21, "HSE06-D3(BJ)": 6.75}}, {"state": "the adsorbed complex", "is": "a minimum off the path, the lowest that was found with the gas whole, which may lie at another site", "energy_eV": -2.01, "lengths_Å": {"N141–H140": 3.07, "F139–H140": 1.05, "N141–H142": 1.02, "N141–In104": 2.3, "H140–O130": 1.33}, "stiff_vibrations_per_cm": [1623, 1677, 1876, 3259, 3476, 3560, 3805], "bonded_neighbours_Å": {"O130": "H138 0.96, In115 2.19", "F139": "H140 1.05", "H140": "F139 1.05", "N141": "H144 1.01, H142 1.02, H143 1.03, In104 2.30", "H142": "N141 1.02"}, "bader_charges_e": {"In104": 1.91, "O130": -1.31, "F139": -0.81, "H140": 0.71, "N141": -1.33, "H142": 0.48, "sum over the atoms from the gas": 0.03}, "gap_eV": {"r²SCAN+rVV10": 1.72, "HSE06-D3(BJ)": 2.67}, "dipole_e_Å": -0.34, "other_bonds_since_the_reactants": "In104–N141 formed, and In109–O130 parted"}, {"state": "the path's start", "is": "a minimum", "energy_eV": -1.91, "lengths_Å": {"In102–F139": 2.13, "N141–H140": 1.06, "O131–H142": 1.6, "F139–H140": 1.56, "N141–H142": 1.07, "O131–In111": 3.79, "O131–In116": 2.13}}, {"state": "the saddle", "is": "a saddle", "energy_eV": -1.82, "lengths_Å": {"In102–F139": 2.1, "N141–H140": 1.04, "O131–H142": 1.14, "F139–H140": 1.72, "N141–H142": 1.39, "O131–In111": 3.51, "O131–In116": 2.22}, "angles_deg": {"H140–F139–In102": 101, "F139–H140–N141": 148, "H142–N141–H140": 103, "N141–H142–O131": 172, "In111–O131–H142": 121, "In116–O131–H142": 122}, "bonded_neighbours_Å": {"In102": "F139 2.10, O100 2.14, O118 2.16, O99 2.21, O78 2.27, O98 2.31", "In111": "O120 2.11, O93 2.14, O86 2.15, O123 2.17, O100 2.21", "In116": "O93 2.11, O98 2.14, O125 2.18, O90 2.20, O131 2.22, O129 2.34", "O131": "H136 0.96, H142 1.14, In116 2.22", "F139": "In102 2.10", "H140": "N141 1.04", "N141": "H144 1.01, H143 1.03, H140 1.04", "H142": "O131 1.14"}, "bader_charges_e": {"In102": 1.96, "In111": 1.89, "In116": 1.95, "O131": -1.32, "F139": -0.8, "H140": 0.54, "N141": -1.37, "H142": 0.62}, "gap_eV": {"r²SCAN+rVV10": 1.75, "HSE06-D3(BJ)": 2.71}, "dipole_e_Å": 0.22}, {"state": "the path's end", "is": "a minimum", "energy_eV": -1.82, "lengths_Å": {"In102–F139": 2.09, "N141–H140": 1.03, "O131–H142": 1.12, "F139–H140": 1.76, "N141–H142": 1.42, "O131–In111": 3.51, "O131–In116": 2.22}, "bonded_neighbours_Å": {"In102": "F139 2.09, O100 2.14, O118 2.16, O99 2.21, O78 2.27, O98 2.31", "In111": "O120 2.11, O93 2.14, O86 2.15, O123 2.17, O100 2.21", "In116": "O93 2.11, O98 2.14, O125 2.18, O90 2.21, O131 2.22, O129 2.34", "O131": "H136 0.96, H142 1.12, In116 2.22", "F139": "In102 2.09", "H140": "N141 1.03", "N141": "H144 1.01, H143 1.03, H140 1.03", "H142": "O131 1.12"}, "bader_charges_e": {"In102": 1.96, "In111": 1.89, "In116": 1.95, "O131": -1.33, "F139": -0.8, "H140": 0.54, "N141": -1.36, "H142": 0.62}, "gap_eV": {"r²SCAN+rVV10": 1.75, "HSE06-D3(BJ)": 2.71}, "dipole_e_Å": 0.21}, {"state": "the surface after the step", "is": "a minimum", "lengths_Å": {"In102–F139": 2.36}, "bonded_neighbours_Å": {"In102": "O100 2.10, O118 2.11, O99 2.19, O78 2.23, O98 2.44, F139 2.36", "In111": "O120 2.10, O86 2.13, O93 2.15, O123 2.16, O100 2.20", "In116": "O93 2.09, O98 2.11, O90 2.13, O125 2.15, O129 2.27", "F139": "In102 2.36, In103 2.40, In104 2.46"}, "bader_charges_e": {"In102": 1.91, "In111": 1.88, "In116": 1.87, "F139": -0.8}, "gap_eV": {"r²SCAN+rVV10": 1.71, "HSE06-D3(BJ)": 2.66}, "band_edges_from_the_vacuum_eV": {"r²SCAN+rVV10": {"highest_filled": -5.88, "lowest_empty": -4.17}, "HSE06-D3(BJ)": {"highest_filled": -6.56, "lowest_empty": -3.9}}, "dipole_e_Å": -0.13, "other_bonds_since_the_reactants": "In103–F139 and In104–F139 formed"}, {"state": "the first leaving gas", "is": "a molecule of H₂O", "lengths_Å": {"O131–H142": 0.96}, "stiff_vibrations_per_cm": [1637, 3784, 3887], "bonded_neighbours_Å": {"O131": "H136 0.96, H142 0.96", "H142": "O131 0.96"}, "bader_charges_e": {"O131": -1.24, "H142": 0.62}, "homo_lumo_gap_eV": {"r²SCAN+rVV10": 7.2, "HSE06-D3(BJ)": 7.96}}, {"state": "the second leaving gas", "is": "a molecule of NH₃", "lengths_Å": {"N141–H140": 1.01}, "stiff_vibrations_per_cm": [1661, 1662, 3443, 3564, 3565], "bonded_neighbours_Å": {"H140": "N141 1.01", "N141": "H144 1.01, H143 1.01, H140 1.01"}, "bader_charges_e": {"H140": 0.39, "N141": -1.2}, "homo_lumo_gap_eV": {"r²SCAN+rVV10": 6.21, "HSE06-D3(BJ)": 6.76}}]}, "structures": {"about": "Positions in Å of the reacting groups and the atoms that hold them, with the vacuum along +z. The minima and saddles are r²SCAN+rVV10's. The slab is periodic in its plane, so two bonded atoms may be printed a cell apart.", "the path's start": "O78 -1.59 9.52 11.83; O86 -3.52 5.88 12.07; O90 -7.15 10.50 13.33; O93 -5.20 7.47 13.65; O98 -3.83 10.19 13.56; O99 0.38 10.27 13.74; O100 -1.98 7.52 13.72; In102 -1.69 9.60 14.07; In111 -3.65 6.12 14.20; In116 -5.61 9.38 14.50; O118 -1.79 11.63 14.88; O120 -1.98 5.00 14.83; O123 -5.36 5.01 14.94; O125 -7.45 8.29 15.03; O129 -5.50 11.58 15.38; O131 -4.64 9.07 16.37; H136 -5.11 8.42 16.91; F139 -0.92 8.84 15.91; H140 -1.74 9.66 16.97; N141 -2.49 10.37 17.19; H142 -3.42 9.89 16.98; H143 -2.29 11.11 16.47; H144 -2.43 10.73 18.14", "the saddle": "O78 -1.59 9.52 11.84; O86 -3.52 5.88 12.07; O90 -7.16 10.51 13.32; O93 -5.21 7.47 13.63; O98 -3.85 10.19 13.57; O99 0.40 10.28 13.73; O100 -2.00 7.52 13.71; In102 -1.67 9.60 14.10; In111 -3.65 6.13 14.20; In116 -5.63 9.38 14.43; O118 -1.79 11.63 14.84; O120 -1.98 5.00 14.83; O123 -5.36 5.02 14.94; O125 -7.43 8.31 15.04; O129 -5.52 11.51 15.40; O131 -4.59 8.78 16.30; H136 -5.18 8.39 16.96; F139 -0.89 8.82 15.89; H140 -1.92 9.56 17.06; N141 -2.73 10.18 17.26; H142 -3.81 9.44 16.79; H143 -2.52 11.02 16.70; H144 -2.74 10.43 18.24", "the path's end": "O78 -1.59 9.52 11.83; O86 -3.52 5.88 12.07; O90 -7.16 10.51 13.31; O93 -5.21 7.47 13.62; O98 -3.85 10.19 13.57; O99 0.40 10.28 13.73; O100 -2.00 7.52 13.71; In102 -1.68 9.60 14.10; In111 -3.65 6.13 14.19; In116 -5.63 9.38 14.43; O118 -1.79 11.64 14.83; O120 -1.98 5.00 14.83; O123 -5.36 5.02 14.94; O125 -7.43 8.31 15.04; O129 -5.52 11.50 15.40; O131 -4.58 8.78 16.29; H136 -5.16 8.39 16.96; F139 -0.92 8.83 15.89; H140 -1.94 9.61 17.09; N141 -2.75 10.24 17.25; H142 -3.83 9.46 16.77; H143 -2.52 11.05 16.66; H144 -2.78 10.54 18.22"}, "notes_on_the_results": {"doubts": ["At the path's start F139–H140 parted already. No saddle was located for that, and one may lie higher.", "By the path's start O131 has already moved by over 1 Å, with In111–O131 parted. No saddle was located for that, and one may lie higher.", "In the adsorbed complex, from which the barrier counts, the gas is bonded to In104 and not to the reacting site. It binds there by 2.01 eV in r²SCAN+rVV10, so much of that value may be its release, and not the reaction's own barrier."]}, "run_times": ["search for the step's paths with the learned potential PET-MAD and D3(BJ) (144 atoms): 6,679 s on 16 vCPUs (AMD EPYC).", "starts for a second search with the learned potential PET-MAD and D3(BJ) (144 atoms): 709 s on 8 vCPUs (AMD EPYC).", "searches for saddles and their ends with a learned potential, and not DFT (144 atoms): 224 s on one shared H100.", "single points on a second search's paths with the learned potential PET-MAD and D3(BJ) (144 atoms): 180 s on 4 vCPUs (Intel Xeon).", "r²SCAN+rVV10 relaxation in VASP, with the learned potential PET-MAD choosing the steps, 14 runs (137 to 144 atoms): 748 to 2,372 s each on 32 vCPUs (AMD EPYC, Intel Xeon).", "r²SCAN+rVV10 single point in VASP, after a rough start in RPBE, 17 runs (137 to 144 atoms): 455 to 865 s each on 32 vCPUs (AMD EPYC, Intel Xeon).", "r²SCAN+rVV10 relaxation of a molecule in VASP, with the learned potential PET-MAD choosing the steps, 5 runs (2 to 4 atoms): 81 to 112 s each on 8 vCPUs (AMD EPYC, Intel Xeon).", "r²SCAN+rVV10 single point of a molecule in VASP, after a rough start in RPBE, 5 runs (2 to 4 atoms): 94 to 107 s each on 8 vCPUs (AMD EPYC).", "r²SCAN+rVV10 search for saddles and their ends in VASP, with the learned potential PET-MAD choosing the steps (144 atoms): 23,633 s on 32 vCPUs (AMD EPYC).", "search for the lowest product with the learned potential PET-MAD and D3(BJ), 2 runs (140 to 144 atoms): 331 to 522 s each on 16 vCPUs (AMD EPYC, Intel Xeon).", "first guesses at the step's saddles with the learned potential PET-MAD and D3(BJ) (140 atoms): 345 s on 16 vCPUs (AMD EPYC).", "relaxations with a learned potential, and not DFT (137 atoms): 29 s on one shared H100.", "checks of the proposed structures with the learned potential PET-MAD and D3(BJ) (140 atoms): 27 s on 8 vCPUs (AMD EPYC).", "relaxations with the learned potential PET-MAD and D3(BJ) (137 atoms): 39 s on 8 vCPUs (AMD EPYC).", "rev-vdW-DF2 single point in VASP, after a rough start in RPBE, 6 runs (137 to 144 atoms): 523 to 796 s each on 16 vCPUs (AMD EPYC, Intel Xeon).", "RPBE single point in VASP, after a rough start in RPBE, 6 runs (137 to 144 atoms): 389 to 674 s each on 16 vCPUs (AMD EPYC, Intel Xeon).", "HSE06-D3(BJ) single point in VASP, after a rough start in RPBE, 6 runs (137 to 144 atoms): 1,690 to 2,250 s each on 32 vCPUs (AMD EPYC, Intel Xeon).", "rev-vdW-DF2 single point of a molecule in VASP, after a rough start in RPBE, 4 runs (2 to 4 atoms): 27 to 34 s each on 8 vCPUs (AMD EPYC).", "RPBE single point of a molecule in VASP, after a rough start in RPBE, 4 runs (2 to 4 atoms): 16 to 21 s each on 8 vCPUs (AMD EPYC).", "HSE06-D3(BJ) single point of a molecule in VASP, after a rough start in RPBE, 4 runs (2 to 4 atoms): 21 to 30 s each on 8 vCPUs (AMD EPYC).", "r²SCAN+rVV10 force constants by finite differences in VASP, 5 runs (137 to 144 atoms): 3,314 to 16,723 s each on 32 vCPUs (AMD EPYC).", "r²SCAN+rVV10 force constants by finite differences in VASP, 4 runs (2 to 4 atoms): 263 to 481 s each on 8 vCPUs (AMD EPYC)."]}